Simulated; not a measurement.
{"material": "amorphous Y₀.₉La₀.₁O₁.₅ on Si₃Ge", "family": "amorphous insulators on silicon, germanium and other cubic channels", "design": {"channel": "Si3Ge", "host": "Y", "guest": "La", "share": 0.1, "nitrogen": 0}, "what": "one cell of amorphous Y₀.₉La₀.₁O₁.₅", "formula": "La4Y36O60", "method": "Quenched from the melt with the learned potential PET-MAD, which also gave the vibrations, and relaxed with its cell in r²SCAN (our DFT code). The gap with vibrations is from one snapshot, so its difference from the gap at rest is noisy. A gap is at Γ. It passes over one filled level for every 20 anions, and up to as many empty ones that are spread over fewer than ten atoms. The optical permittivity is from r²SCAN in VASP.", "check_against_measurements": {"summary": "This method failed its check, against internal photoemission from one group on 12 channels and photoemission from seven groups on silicon. Between channels, a change in the insulator's conduction edge over the channel's valence edge was 0.68 eV off (root mean square), where 0.5 was allowed and predicting no change gives 0.70. A change of insulator was 0.69 eV off for electrons, against 0.64, and 0.87 for holes, against 0.92. Without silica, both were about twice as far off as predicting no change. Against internal photoemission, the conduction edges of insulators other than silica lay 0.5 eV too low on silicon, on average, and 0.5 eV too high on germanium. Barriers for holes were 0.7 eV too high on average, and Al₂O₃'s and HfO₂'s on silicon 0.9 to 2.3 eV too high. Nine of the alloy channels weren't compared, SiGe among them. The channel's gap, which the barrier for electrons subtracts, is unchecked, as are the density, the permittivity and the bonds.", "properties": {}}, "caveats": ["By our own rule, a cell is partly crystallised if its cations' strongest Bragg peak is over half a perfect crystal's. Glassy ones have 0.15 to 0.4 of it, and some lie between.", "The hybrid's gaps of these glasses can miss those of real films by about 2 eV either way. Silica's is 9.9 eV against a measured 8.9 (Afanas'ev and Stesmans, 2000)."], "quench_ps": 13.8, "partly_crystallised": false, "density_g_cm3": 4.997, "optical_permittivity_zz": 3.781, "gap_ev": {"r2scan": 3.96, "hse06": 4.944, "dielectric_dependent_pbe0": 5.808, "dielectric_dependent_pbe0_with_vibrations": 5.568}, "cations": {"La": {"anions_around": 6.75, "median_bond_angstrom": 2.439}, "Y": {"anions_around": 6.0, "median_bond_angstrom": 2.281}}, "largest_force_left_ev_angstrom": 0.041, "structure_from_learned_potential": {"lattice_angstrom": [[11.627, 0.0, 0.0], [0.0, 11.627, 0.0], [0.0, 0.0, 11.627]], "sites_fractional": [["La", 0.3092, 0.311, 0.6605], ["O", 0.8574, 0.4323, 0.7145], ["O", 0.3043, 0.6973, 0.8723], ["Y", 0.4052, 0.578, 0.9874], ["Y", 0.1363, 0.4608, 0.2015], ["Y", 0.3499, 0.5652, 0.4779], ["Y", 0.0764, 0.6407, 0.4614], ["Y", 0.946, 0.9806, 0.9872], ["O", 0.0418, 0.3134, 0.3101], ["O", 0.3521, 0.7083, 0.1185], ["O", 0.8098, 0.0918, 0.0684], ["Y", 0.4859, 0.0524, 0.6574], ["O", 0.1775, 0.5057, 0.5716], ["Y", 0.2468, 0.8676, 0.5828], ["O", 0.93, 0.9526, 0.6772], ["Y", 0.7447, 0.9653, 0.7125], ["Y", 0.2379, 0.0471, 0.1523], ["O", 0.7601, 0.9096, 0.5155], ["Y", 0.6443, 0.1149, 0.1951], ["Y", 0.5638, 0.6058, 0.2807], ["O", 0.851, 0.7191, 0.6437], ["O", 0.5831, 0.8731, 0.6658], ["Y", 0.7186, 0.1736, 0.9341], ["O", 0.541, 0.7398, 0.9331], ["Y", 0.7188, 0.7642, 0.0037], ["Y", 0.2876, 0.7756, 0.2892], ["O", 0.9412, 0.7387, 0.3542], ["O", 0.9588, 0.015, 0.4062], ["Y", 0.8336, 0.3763, 0.3668], ["Y", 0.9318, 0.8522, 0.5193], ["La", 0.1624, 0.7382, 0.0147], ["O", 0.5059, 0.2184, 0.2913], ["Y", 0.775, 0.0802, 0.4403], ["O", 0.6695, 0.1167, 0.5918], ["Y", 0.011, 0.8984, 0.2597], ["Y", 0.438, 0.3491, 0.168], ["O", 0.701, 0.3892, 0.5208], ["Y", 0.8923, 0.6463, 0.1907], ["O", 0.4289, 0.1925, 0.5388], ["O", 0.0832, 0.8807, 0.899], ["Y", 0.0207, 0.3963, 0.6122], ["O", 0.5849, 0.2577, 0.058], ["O", 0.152, 0.828, 0.4174], ["O", 0.5793, 0.1131, 0.8156], ["O", 0.1046, 0.3984, 0.786], ["Y", 0.9715, 0.7807, 0.7752], ["Y", 0.4508, 0.7749, 0.7668], ["O", 0.3231, 0.2131, 0.0763], ["O", 0.8796, 0.4541, 0.2015], ["O", 0.6663, 0.4371, 0.2884], ["O", 0.29, 0.4513, 0.0878], ["O", 0.6635, 0.6606, 0.4432], ["Y", 0.7094, 0.4322, 0.0995], ["O", 0.383, 0.9414, 0.238], ["O", 0.1567, 0.0113, 0.6604], ["Y", 0.4151, 0.0732, 0.3779], ["Y", 0.4737, 0.8585, 0.0912], ["O", 0.2064, 0.5921, 0.3392], ["O", 0.3209, 0.1841, 0.8241], ["O", 0.3337, 0.976, 0.9958], ["O", 0.7935, 0.5951, 0.0226], ["O", 0.0578, 0.6088, 0.1282], ["O", 0.1663, 0.8644, 0.1705], ["O", 0.1284, 0.2429, 0.5854], ["O", 0.4323, 0.46, 0.3321], ["O", 0.3285, 0.4571, 0.8423], ["Y", 0.2185, 0.0101, 0.8411], ["O", 0.4398, 0.7112, 0.3841], ["Y", 0.4509, 0.125, 0.9599], ["La", 0.9444, 0.2362, 0.1362], ["O", 0.0697, 0.3632, 0.0433], ["Y", 0.0095, 0.1204, 0.7058], ["O", 0.4351, 0.4326, 0.5729], ["Y", 0.5346, 0.3423, 0.441], ["O", 0.8268, 0.1414, 0.7825], ["O", 0.0428, 0.0584, 0.1465], ["O", 0.5358, 0.5038, 0.0984], ["Y", 0.2244, 0.3271, 0.9411], ["O", 0.8164, 0.3274, 0.9831], ["O", 0.2355, 0.1142, 0.3314], ["Y", 0.7568, 0.2735, 0.6582], ["O", 0.816, 0.8737, 0.8758], ["O", 0.9047, 0.8276, 0.1113], ["O", 0.3402, 0.6936, 0.6306], ["O", 0.617, 0.0072, 0.3504], ["Y", 0.5862, 0.8388, 0.4669], ["O", 0.056, 0.6339, 0.8591], ["O", 0.4154, 0.9389, 0.5066], ["La", 0.9482, 0.4673, 0.9061], ["O", 0.9289, 0.5101, 0.4797], ["O", 0.0924, 0.7439, 0.6287], ["Y", 0.0833, 0.1675, 0.4183], ["O", 0.79, 0.2044, 0.291], ["O", 0.6265, 0.7537, 0.1696], ["O", 0.5777, 0.0115, 0.0507], ["Y", 0.7714, 0.5732, 0.568], ["O", 0.0645, 0.119, 0.8859], ["O", 0.8988, 0.2335, 0.543], ["Y", 0.21, 0.5878, 0.7484], ["O", 0.3616, 0.9308, 0.7435]]}, "structure_after_r2scan": {"lattice_angstrom": [[11.746, -0.531, -0.072], [-0.531, 11.444, -0.035], [-0.072, -0.035, 11.684]], "sites_fractional": [["La", 0.3071, 0.3012, 0.6619], ["O", 0.8522, 0.4294, 0.7202], ["O", 0.3042, 0.6912, 0.8737], ["Y", 0.4048, 0.5757, 0.9872], ["Y", 0.1511, 0.4645, 0.1964], ["Y", 0.342, 0.5686, 0.4757], ["Y", 0.0758, 0.6425, 0.4566], ["Y", 0.9535, 0.9824, 0.9879], ["O", 0.0654, 0.3162, 0.3039], ["O", 0.3485, 0.7082, 0.1151], ["O", 0.8185, 0.079, 0.0716], ["Y", 0.4992, 0.0556, 0.6579], ["O", 0.1649, 0.5115, 0.5669], ["Y", 0.2449, 0.8725, 0.5849], ["O", 0.9407, 0.9519, 0.6728], ["Y", 0.7574, 0.9396, 0.7072], ["Y", 0.2477, 0.0482, 0.1493], ["O", 0.7623, 0.9021, 0.5093], ["Y", 0.6333, 0.1149, 0.2021], ["Y", 0.5619, 0.6118, 0.2799], ["O", 0.8285, 0.7303, 0.654], ["O", 0.5809, 0.8691, 0.6673], ["Y", 0.7235, 0.1556, 0.9388], ["O", 0.5408, 0.7405, 0.9315], ["Y", 0.7207, 0.7608, 0.0115], ["Y", 0.293, 0.78, 0.286], ["O", 0.9465, 0.7358, 0.3497], ["O", 0.9629, 0.0165, 0.4033], ["Y", 0.8128, 0.3807, 0.3739], ["Y", 0.9298, 0.8498, 0.5144], ["La", 0.169, 0.7443, 0.0069], ["O", 0.5057, 0.2209, 0.2961], ["Y", 0.7817, 0.0804, 0.4443], ["O", 0.6765, 0.0935, 0.5975], ["Y", 0.0188, 0.9019, 0.2576], ["Y", 0.4373, 0.3487, 0.1713], ["O", 0.6899, 0.3794, 0.5317], ["Y", 0.908, 0.6386, 0.1824], ["O", 0.4368, 0.1939, 0.5443], ["O", 0.0828, 0.8835, 0.8973], ["Y", 0.0071, 0.3939, 0.6087], ["O", 0.5829, 0.2591, 0.0694], ["O", 0.1664, 0.8299, 0.4148], ["O", 0.5842, 0.1691, 0.8052], ["O", 0.0926, 0.386, 0.7827], ["Y", 0.9711, 0.7765, 0.7728], ["Y", 0.4452, 0.7762, 0.7673], ["O", 0.3268, 0.2127, 0.0695], ["O", 0.8747, 0.4466, 0.209], ["O", 0.6574, 0.4421, 0.2932], ["O", 0.2943, 0.4429, 0.0852], ["O", 0.6502, 0.6519, 0.4541], ["Y", 0.7047, 0.4265, 0.1034], ["O", 0.3962, 0.952, 0.2284], ["O", 0.169, 0.0244, 0.6596], ["Y", 0.4177, 0.0704, 0.383], ["Y", 0.4757, 0.8627, 0.0794], ["O", 0.2056, 0.5972, 0.3363], ["O", 0.3246, 0.1902, 0.8271], ["O", 0.3362, 0.976, 0.9923], ["O", 0.7907, 0.5932, 0.0308], ["O", 0.0644, 0.6018, 0.1135], ["O", 0.1698, 0.863, 0.1715], ["O", 0.1212, 0.2471, 0.579], ["O", 0.422, 0.4618, 0.3305], ["O", 0.3203, 0.4519, 0.8393], ["Y", 0.2245, 0.0133, 0.8382], ["O", 0.4411, 0.715, 0.3792], ["Y", 0.456, 0.1425, 0.9544], ["La", 0.9412, 0.2366, 0.1482], ["O", 0.0672, 0.3598, 0.0416], ["Y", 0.0168, 0.126, 0.7088], ["O", 0.4228, 0.4399, 0.5726], ["Y", 0.5241, 0.353, 0.4451], ["O", 0.832, 0.1281, 0.7886], ["O", 0.0538, 0.0622, 0.1464], ["O", 0.5373, 0.5066, 0.0987], ["Y", 0.2132, 0.3124, 0.9402], ["O", 0.8121, 0.3206, 0.9932], ["O", 0.2438, 0.1084, 0.3323], ["Y", 0.7427, 0.2612, 0.6736], ["O", 0.8213, 0.8663, 0.8779], ["O", 0.9101, 0.825, 0.1112], ["O", 0.3289, 0.6973, 0.6294], ["O", 0.6133, 0.0095, 0.3581], ["Y", 0.5803, 0.838, 0.4713], ["O", 0.0574, 0.631, 0.8478], ["O", 0.4171, 0.9362, 0.5107], ["La", 0.9492, 0.4575, 0.9076], ["O", 0.9161, 0.5153, 0.4869], ["O", 0.0738, 0.7528, 0.6166], ["Y", 0.0975, 0.1702, 0.4099], ["O", 0.7839, 0.205, 0.293], ["O", 0.6181, 0.768, 0.167], ["O", 0.5829, 0.0245, 0.0308], ["Y", 0.7607, 0.5698, 0.576], ["O", 0.0839, 0.1283, 0.8859], ["O", 0.8847, 0.2368, 0.5458], ["Y", 0.2071, 0.5741, 0.7498], ["O", 0.3674, 0.9356, 0.7477]]}, "run_times": ["r²SCAN and HSE06 on the channel's crystal in our DFT code (8 atoms): 120 s on 16 vCPUs (Intel Xeon).", "melt, quench and vibrations of the glass with PET-MAD, 6 runs (100 atoms): 885 to 1,551 s each on 4 vCPUs (AMD EPYC, Intel Xeon).", "r²SCAN relaxation of the glass in our DFT code, 6 runs (100 atoms): 104 to 495 s each on 16 vCPUs (AMD EPYC, Intel Xeon).", "levels of the glass in our DFT code, once with HSE06 and twice with dielectric-dependent PBE0, 6 runs (100 atoms): 211 to 516 s each on 16 vCPUs (AMD EPYC, Intel Xeon).", "melt and quench of the insulator on the channel with PET-MAD, 10 runs (214 atoms): 561 to 1,478 s each on 16 vCPUs (AMD EPYC, Intel Xeon).", "r²SCAN relaxation of the stack in our DFT code, 10 runs (214 atoms): 145 to 557 s each on 16 vCPUs (AMD EPYC, Intel Xeon)."]}